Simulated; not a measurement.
{"formula": "Cs2AgBaBr5", "space_group": "Cmc2_1", "property": "orbital make-up of the electronic states", "method": {"name": "r²SCAN+rVV10, with Löwdin's projections of the states", "program": "our DFT code", "known_error": "In our tests on 61 crystals, our DFT code and VASP agreed within 0.05 eV on a centre and 1 point on a share nine times in ten, but another choice of orbitals often changes a share by 10 to 60% of itself, and typically moves a centre by 0.1 eV, or by 0.3 for an early metal's d and 0.7 for a metal's p."}, "notes": ["Our DFT code projects the states on free atoms' orbitals, made orthogonal by Löwdin's method, and our own script averages over energy, so counts and shares are approximate.", "A shell's centre is the mean energy of the middle 80% of its filled states, over all its element's atoms, and its marks are the means around their 10% and 90% points. Its count includes its share of the bonds, so a formally empty shell has one too.", "Energies are from the valence-band top, and states are counted down to −12 eV, or −17 for Cs 5p, Ba 5p and Br 4p. A shell may have gaps between its marks, so its centre is a mean and needn't be a level. Weight in a distant band can pull a mark far out, and the centre too.", "The shares of the highest filled and the lowest empty state are means over any states that are degenerate with them. Those within 0.3 eV can differ, since a flatter band nearby can outweigh that state.", "The empty d shell of Ba is projected on for the shares, and not for the counts.", "The empty d shell of Cs isn't projected on, so the other atoms' shares take in part of that weight.", "The d shell of Ba is wide enough to take in part of the neighbours' states, so its weight in the filled states can be too high.", "These states are calculated without spin–orbit coupling, which would split Ba 5p, Br 4p and Cs 5p.", "The remaining notes are on the crystal's structure and ground state.", "r²SCAN+rVV10 puts Cu's and Ag's filled d levels too high, so such a compound's gap is typically 1 to 2 eV too narrow, and can close."], "caution": "Some of these results are doubtful; see the notes after them.", "values": {"filled_shells": {"Cs 5p": {"electrons_per_atom": 6.0, "centre_eV": -6.99, "lower_mark_eV": -7.1, "upper_mark_eV": -6.8}, "Ag 4d": {"electrons_per_atom": 9.9, "centre_eV": -2.11, "lower_mark_eV": -3.1, "upper_mark_eV": -0.5}, "Ba 5p": {"electrons_per_atom": 6.0, "centre_eV": -11.94, "lower_mark_eV": -12.7, "upper_mark_eV": -11.8}, "Br 4p": {"electrons_per_atom": 5.7, "centre_eV": -1.68, "lower_mark_eV": -3.0, "upper_mark_eV": -0.7}}, "shares_within_0.3_eV_of_the_valence_band_top_percent": {"Br 4p": 64, "Ag 4d": 34, "Ba 5d": 1, "the rest": 2}, "shares_within_0.3_eV_of_the_conduction_band_bottom_percent": {"Br 4p": 11, "Ba 5d": 2, "the rest": 87}, "shares_of_the_highest_filled_state_percent": {"Br 4p": 66, "Ag 4d": 32, "the rest": 1}, "shares_of_the_lowest_empty_state_percent": {"Br 4p": 8, "Ba 5d": 1, "the rest": 91}}, "structure": {"cell": {"a": 4.776, "b": 19.835, "c": 14.478}, "sites": [["Cs", "4a", 0, 0.1115, 0], ["Cs", "4a", 0, 0.1269, 0.3517], ["Ag", "4a", 0, 0.4614, 0.273], ["Ba", "4a", 0, 0.1869, 0.6629], ["Br", "4a", 0, 0.0246, 0.686], ["Br", "4a", 0, 0.2959, 0.0176], ["Br", "4a", 0, 0.319, 0.3153], ["Br", "4a", 0, 0.3447, 0.6755], ["Br", "4a", 0, 0.4878, 0.9407]], "relaxed_in": "r²SCAN+rVV10", "starting_structure": "a calculated one from the Alexandria database"}, "ground_state": {"method": "r²SCAN+rVV10", "program": "our DFT code", "energy_above_hull_meV_per_atom": 41, "magnetic_order": "none"}, "notes_on_the_results": {"notes": ["The highest energy at which Cs 5p holds most of the states is −6.83 eV, and the next band begins 3.25 eV above that. The highest energy at which Ba 5p holds most of the states is −11.78 eV, and the next band begins 4.55 eV above that.", "The rest of the states lies in shells that aren't named, such as most elements' outer s, or in no orbital, as between the atoms. At the conduction-band bottom it is so large that the named shells are a poor description. Most metals' empty p shells aren't projected on, so their neighbours' counts and shares take in part of that weight."]}, "run_times": {"this_property": ["Our DFT code, r²SCAN+rVV10 single point with density of states, 2 runs (18 atoms, 108 k-points, 576-point k-mesh for the density of states): 3.8 to 4.8 min each on 16 vCPUs (Intel Xeon).", "Of these, the runs added for the analysis of the shells (methods run: r²SCAN+rVV10) used 76 vCPU-minutes.", "Of these, the runs added for the analysis of the band edges (methods run: r²SCAN+rVV10) used 61 vCPU-minutes.", "A calculation may also rest on runs that weren't added for it."]}}